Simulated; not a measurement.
{"formula": "La3AlSn2", "space_group": "Pnma", "property": "relaxed structure and formation energy", "method": {"name": "r²SCAN", "program": "dft", "known_error": "On alloys and other crystals with few anions or none in our tests, it missed measured formation enthalpies by 0.05 eV per atom and volumes by 1.5% on average. Its competing phases and elements may have used any of our builds. Put on one zero, their energies agreed within 0.13 meV per atom in nine of ten, but about one magnetic run in fifty ended in another state."}, "notes": ["A learned potential took the relaxation's first steps, and DFT finished it. No distortion of lower symmetry was looked for, except any that an order of spins or orbitals brings, so the crystal may be unstable against one.", "The values with spin–orbit coupling rest on a further run, with no atom moved and the spins started along c. All the others leave it out.", "The hull is built from a list of measured and predicted phases of these elements, in the same method. Most of those were relaxed by a learned potential and then loosely by DFT, which in a few left the potential's cell as it was.", "The states at the Fermi level are averaged over about 0.1 eV.", "A label such as La1 counts that element's sites, in the structure's order.", "The formation energy is relative to double hcp La, fcc Al and grey Sn.", "Our list of phases has no other structure of this formula, so none was compared.", "r²SCAN puts grey tin, the reference for Sn, about 0.1 eV per atom too far below white tin, the metal (against the real difference in Mehl et al., arXiv:2010.07168). So a metal's formation energy can be about 0.1 eV too high for each Sn atom, as our fit to measured intermetallics also finds, with a wide scatter. That changes its energy above the hull only where elemental Sn is a competing phase.", "r²SCAN can give a metal moments that are too large, or that the real one lacks, and can choose the wrong order."], "structure": {"cell": {"a": 12.95, "b": 4.567, "c": 12.714}, "sites": [["La", "4c", 0.0553, 0.25, 0.1177], ["La", "4c", 0.206, 0.25, 0.7944], ["La", "4c", 0.3805, 0.25, 0.06], ["Al", "4c", 0.1345, 0.25, 0.3654], ["Sn", "4c", 0.3052, 0.25, 0.4958], ["Sn", "4c", 0.4753, 0.25, 0.8129]], "relaxed_in": "r²SCAN", "before_relaxation": {"source": "a calculated one from the Alexandria database", "space_group": "Pnma", "cell": {"a": 12.963, "b": 4.576, "c": 12.565}, "sites": [["La", "4c", 0.0542, 0.25, 0.1175], ["La", "4c", 0.2135, 0.25, 0.7908], ["La", "4c", 0.378, 0.25, 0.0595], ["Al", "4c", 0.1303, 0.25, 0.367], ["Sn", "4c", 0.307, 0.25, 0.4958], ["Sn", "4c", 0.4813, 0.25, 0.8104]]}}, "values": {"formation_energy_eV_per_atom": -0.774, "energy_above_hull_meV_per_atom": 58, "cohesive_energy_eV_per_atom": 4.42, "band_gap_eV": 0.0, "states_at_fermi_level_per_eV_per_atom": 0.53, "unenhanced_sommerfeld_coefficient_mJ_per_K2_per_mol_of_atoms": 1.25, "density_g_per_cm3": 6.02, "volume_Å3_per_atom": 31.33, "magnetic_order": "antiferromagnetic", "kind_of_order_is_decided_in_this_method": true, "net_moment_μB_per_formula_unit": 0.0, "formation_energy_with_spin_orbit_eV_per_atom": -0.777, "band_gap_with_spin_orbit_eV": 0.0, "states_at_fermi_level_with_spin_orbit_per_eV_per_atom": 0.53, "dimensions_of_bonding": 3, "is_polar": false, "nearest_neighbours_Å": {"Al–Sn": 2.76, "La–Al": 3.21, "La–Sn": 3.28}, "neighbours": {"La1": "5 Sn (2 at 3.30, 2 at 3.40 and 1 at 3.55 Å), 1 Al at 3.31 Å and 2 La at 4.03 Å", "La2": "2 Al at 3.21 Å, 5 Sn (4 at 3.28 to 3.50 and 1 at 4.01 Å) and 2 La at 3.92 Å", "La3": "5 Sn (2 at 3.36, 1 at 3.37 and 2 at 3.42 Å), 3 Al (2 at 3.37 and 1 at 3.42 Å) and 2 La at 3.92 Å", "Al": "3 Sn (1 at 2.76 and 2 at 2.77 Å) and 6 La at 3.21 to 3.42 Å", "Sn1": "1 Al at 2.76 Å and 8 La (7 at 3.30 to 3.55 and 1 at 4.01 Å)", "Sn2": "2 Al at 2.77 Å (111° apart) and 7 La at 3.28 to 3.50 Å"}, "lowest_mixture_of_other_formulas": [{"formula": "La5Sn4", "space_group": "Pnma", "share_of_atoms": 0.75, "formation_energy_eV_per_atom": -0.928, "structure_is_from": "the Materials Project"}, {"formula": "LaAl2", "space_group": "Fd-3m", "share_of_atoms": 0.25, "formation_energy_eV_per_atom": -0.541, "structure_is_from": "the Materials Project"}], "energy_above_that_mixture_meV_per_atom": 58}, "run_times": {"relaxation_and_ground_state": ["The learned potential PET-MAD, first guess at the structure, which DFT may not use (24 atoms): 10 s on 4 vCPUs (AMD EPYC).", "r²SCAN single point (24 atoms, 12 k-points, spin-polarised): 82 s on 4 vCPUs (Intel Xeon).", "r²SCAN single point, 16 runs: from 26 s (24 atoms, 81 k-points, light settings) to 4.0 min (48 atoms, 45 k-points, spin-polarised, light settings) on 16 vCPUs (Intel Xeon), summing to 34 min.", "r²SCAN relaxation (24 atoms, 48 k-points, spin-polarised, 7 steps): 4.0 min on 16 vCPUs (Intel Xeon).", "r²SCAN single point with band energies (24 atoms, 126 k-points, bands at 110 k-points, spin-polarised): 8.1 min on 16 vCPUs (Intel Xeon).", "r²SCAN single point with density of states (24 atoms, 32 k-points, 256-point k-mesh for the density of states, spin-polarised): 5.0 min on 16 vCPUs (Intel Xeon).", "r²SCAN+SOC single point with density of states (24 atoms, 32 k-points, 256-point k-mesh for the density of states): 4.9 min on 16 vCPUs (Intel Xeon).", "Together these used 15 vCPU-hours."]}}